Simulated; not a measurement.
{"material": "ZrO2, as a (111) film at -2% biaxial strain", "series": ["Fluorite oxides, in a cell of 32 formula units, as a (111) film at -2% strain: the host changes", "ZrO2, in a cell of 32 formula units, as a film at -2% strain: the film's plane changes", "ZrO2, in a cell of 32 formula units, as a (111) film: the strain changes"], "method": "Plane-wave PAW DFT in our DFT code, with static nuclei, in a neutral periodic cell of 32 formula units, Zr32O64. Structures were searched with the learned potential PET-MAD, which also proposed the steps, and relaxed on r²SCAN+rVV10's forces at the k-point (¼, ¼, ¼). Values in r²SCAN, PBEsol and LDA are each relaxed again in that functional, on its own lattice, and HSE06's are single points on the r²SCAN+rVV10 structures. Energies, gaps and charges are taken on four k-points that include Γ, after a search for lower electronic states, which also tries spin in the main method, and in the others if the gap is narrow. A gap is between the last filled and the first empty level there, a defect's included. The smooth cutoff is centred at 570 eV, or 510 eV in HSE06. The film is a bulk cell with no surfaces, whose plane is held at this strain from the same composition's stress-free polar phase (positive is tensile). It can stretch and shear out of that plane. The polar phase's long axis is a, its polar and spacer layers alternate along b, and its polar axis is c. Space groups are those of the pure oxides. The starting state was tested for a plateau by relaxing its atoms further, towards 0.001 eV/Å, and then its cell if they moved, and any fall of over 0.5 meV per formula unit was kept. The reversed states and any minimum on a route weren't tested so. Coordinations are Hoppe's effective ones, with their weighted bond lengths. Uniform reversal is a climbing elastic band on which the rows of anions along c are held in step, as is the ions' net shift along a and b. The atoms are otherwise free. A barrier is its top over the starting state. That top wasn't tested for a second unstable direction, so a lower way may lie beside it. The polarisation is half the charge that a reversal moves along c, by Berry phases. Those phases, and the images' and the reversed state's energies, are at (¼, ¼, ¼). The steepest slope is the field along c at which the band's own path would run downhill throughout. Nothing is relaxed in a field, so it only estimates the intrinsic coercive field. Real films switch by nuclei and moving walls, at lower fields. The free path holds no atoms, and its barrier depends on the cell's size. It was searched with PET-MAD, on which its way between the saddles rests. The other methods have only the saddle that is highest in the main one.", "known_errors": ["The checks against measurements give mean differences, for r²SCAN+rVV10 unless another method is named. Our marks were set beforehand. A value's is in brackets, and changes between compositions or stresses have to be within 50% of their size, with 80% going the right way.", "The polarisation by the tetragonal route, against spontaneous ones inferred from Y-doped HfO2 films: 12% off on 3 values (mark 20%). This met our marks.", "That polarisation, against √3 times the remanent one of (111) HfO2 films with Ce, Y or Zr: 2.1 times as large on 5 values (mark 20%); the changes are 46% off; 2 of 2 go the right way. This missed our marks. A remanent value counts only the part of a film that is polar and switches.", "The steepest slope of a uniform reversal's energy against its polarisation, on the route where it's least, against the coercive fields along c of (111) HfO2 films with Ce, Y or Zr: 7.7 times as large on 5 values (mark 50%). This missed our marks. Films switch by nuclei and moving walls.", "Barriers have no measured values. Other dopants weren't checked, nor the effects of vacancies or strain.", "VASP's r²SCAN+rVV10 differs by 4% on 22 barriers (of 74 meV per formula unit on average).", "In undoped crystals, on 24 barriers (of 106 meV per formula unit on average), the differences from the RPA are 5% for r²SCAN+rVV10, 7% for r²SCAN, 5% for PBEsol, 9% for LDA and 12% for HSE06.", "The free path is searched twice, the second time harder, and the lower sound one is kept. ", "Our DFT code warns that the Berry phases' mesh is coarse, but 2×2×4 k-points changed 15 polarisations by 0.3% at most.", "Another quasi-random arrangement of the dopants changed 48 uniform barriers by 11% on average, and 37 meV per formula unit at most."], "starting_state": {"r²SCAN+rVV10": {"a_b_c_A": [5.223, 5.026, 5.05], "angles_deg": [88.5, 88.6, 88.6], "volume_per_cation_site_A3": 33.11, "by_element": {"Zr": {"coordination": 6.8, "bond_A": 2.133, "bader_charge_e": 2.69}, "O": {"coordination": 3.4, "bond_A": 2.131, "bader_charge_e": -1.34}}, "mean_anion_shifts_from_fluorite_A": {"tetragonal_along_a": 0.353, "polar_along_c": 0.304, "antipolar_along_c": 0.296}, "mean_stress_in_the_plane_GPa": -8.5}, "gap_eV": {"r²SCAN+rVV10": 4.45, "HSE06": 5.57}}, "uniform_reversal": {"by the tetragonal structure": {"motion": "The threefold oxygens go back through their fluorite sites, and the same layers end polar.", "barrier_meV_per_formula_unit": {"r²SCAN+rVV10": 34.4, "r²SCAN": 31.0, "PBEsol": 33.0, "HSE06": 29.2}, "polarisation_uC_per_cm2": {"r²SCAN+rVV10": 58.1, "r²SCAN": 56.1, "PBEsol": 58.6, "LDA": 60.5}, "steepest_slope_as_a_field_there_and_back_MV_per_cm": {"r²SCAN+rVV10": [9.1, 9.0], "r²SCAN": [8.2, 8.2], "PBEsol": [8.8, 8.7], "LDA": [9.4, 9.4]}, "reversed_state's_energy_meV_per_formula_unit": {"r²SCAN+rVV10": 0.0, "r²SCAN": 0.0, "PBEsol": 0.0, "LDA": 0.0}, "r²SCAN+rVV10": {"tetragonal_minimum": "yes", "polarisation_normal_to_the_film_uC_per_cm2": 34.7, "anions'_mean_travel_against_the_cations_A": 0.607, "effective_charge_of_an_anion_over_that_travel_e": -1.98, "images": {"charge_switched_uC_per_cm2": [0.0, 7.9, 16.6, 28.6, 35.5, 45.6, 58.4, 71.1, 81.0, 87.8, 99.7, 108.3, 116.2], "energy_meV_per_formula_unit": [0.0, 7.1, 23.0, 34.6, 30.8, 17.7, 8.4, 17.8, 30.8, 34.4, 22.7, 7.1, 0.0], "largest_force_left_eV_per_A": 0.05}}, "top": {"r²SCAN+rVV10": {"a_b_c_A": [5.233, 5.056, 5.08], "angles_deg": [87.8, 88.2, 88.2], "volume_per_cation_site_A3": 33.55, "by_element": {"Zr": {"coordination": 6.4, "bond_A": 2.125, "bader_charge_e": 2.69}, "O": {"coordination": 3.2, "bond_A": 2.125, "bader_charge_e": -1.35}}, "mean_anion_shifts_from_fluorite_A": {"tetragonal_along_a": 0.309, "polar_along_c": 0.148, "antipolar_along_c": 0.118}, "mean_stress_in_the_plane_GPa": -6.3}, "gap_eV": {"r²SCAN+rVV10": 4.64, "HSE06": 5.78}}}, "with the layers changing roles": {"motion": "The spacer layers turn polar as the polar ones turn into spacers. Halfway is the Pbcn structure, or the tetragonal one where the antipolar shift vanishes.", "barrier_meV_per_formula_unit": {"r²SCAN+rVV10": 33.9, "r²SCAN": 30.6, "PBEsol": 32.5, "HSE06": 28.7}, "polarisation_uC_per_cm2": {"r²SCAN+rVV10": 58.1, "r²SCAN": 56.1, "PBEsol": 58.6, "LDA": 60.5}, "steepest_slope_as_a_field_there_and_back_MV_per_cm": {"r²SCAN+rVV10": [8.9, 9.0], "PBEsol": [8.8, 8.8], "LDA": [9.2, 9.2]}, "reversed_state's_energy_meV_per_formula_unit": {"r²SCAN+rVV10": 0.0, "r²SCAN": 0.0, "PBEsol": 0.0, "LDA": 0.0}, "antipolar_shift_near_halfway_A": {"r²SCAN+rVV10": 0.0, "r²SCAN": 0.0, "PBEsol": 0.0, "LDA": 0.0}, "r²SCAN+rVV10": {"polarisation_normal_to_the_film_uC_per_cm2": 34.7, "anions'_mean_travel_against_the_cations_A": 0.607, "effective_charge_of_an_anion_over_that_travel_e": -1.98, "images": {"charge_switched_uC_per_cm2": [0.0, 10.1, 20.1, 28.7, 39.5, 48.0, 58.1, 67.9, 76.7, 87.6, 96.2, 106.0, 116.2], "energy_meV_per_formula_unit": [0.0, 10.7, 28.1, 34.1, 26.1, 14.5, 8.7, 14.0, 25.9, 34.1, 28.2, 10.9, 0.0], "largest_force_left_eV_per_A": 0.05}}, "top": {"r²SCAN+rVV10": {"a_b_c_A": [5.233, 5.057, 5.08], "angles_deg": [87.8, 88.2, 88.2], "volume_per_cation_site_A3": 33.55, "by_element": {"Zr": {"coordination": 6.4, "bond_A": 2.125, "bader_charge_e": 2.69}, "O": {"coordination": 3.2, "bond_A": 2.126, "bader_charge_e": -1.35}}, "mean_anion_shifts_from_fluorite_A": {"tetragonal_along_a": 0.309, "polar_along_c": 0.147, "antipolar_along_c": 0.118}, "mean_stress_in_the_plane_GPa": -6.2}, "gap_eV": {"r²SCAN+rVV10": 4.64, "HSE06": 5.77}}}, "across the cation planes": {"motion": "The threefold oxygens go on through a plane of cations, by the Pbcm structure. That moves charge the opposite way to the other two routes.", "barrier_meV_per_formula_unit": {"r²SCAN+rVV10": 112.6, "r²SCAN": 126.2, "PBEsol": 119.5, "LDA": 115.5, "HSE06": 147.1}, "polarisation_uC_per_cm2": {"r²SCAN+rVV10": 64.1, "r²SCAN": 65.4, "PBEsol": 64.1, "LDA": 64.1}, "steepest_slope_as_a_field_there_and_back_MV_per_cm": {"r²SCAN+rVV10": [12.6, 12.6], "r²SCAN": [13.6, 13.6], "PBEsol": [13.4, 13.4], "LDA": [13.4, 13.4]}, "reversed_state's_energy_meV_per_formula_unit": {"r²SCAN+rVV10": 0.0, "r²SCAN": 0.0, "PBEsol": 0.0, "LDA": 0.0}, "r²SCAN+rVV10": {"polarisation_normal_to_the_film_uC_per_cm2": 38.3, "anions'_mean_travel_against_the_cations_A": 0.655, "effective_charge_of_an_anion_over_that_travel_e": -2.02, "images": {"charge_switched_uC_per_cm2": [0.0, 8.0, 18.6, 32.3, 47.8, 64.1, 80.5, 96.0, 109.6, 120.2, 128.2], "energy_meV_per_formula_unit": [0.0, 6.6, 28.7, 64.0, 98.3, 112.7, 98.2, 63.8, 28.6, 6.5, 0.0], "largest_force_left_eV_per_A": 0.04}}, "top": {"r²SCAN+rVV10": {"a_b_c_A": [5.247, 4.993, 4.969], "angles_deg": [89.8, 89.2, 88.7], "volume_per_cation_site_A3": 32.53, "by_element": {"Zr": {"coordination": 6.1, "bond_A": 2.116, "bader_charge_e": 2.67}, "O": {"coordination": 3.0, "bond_A": 2.103, "bader_charge_e": -1.34}}, "mean_anion_shifts_from_fluorite_A": {"tetragonal_along_a": 0.376, "polar_along_c": 0.621, "antipolar_along_c": 0.621}, "mean_stress_in_the_plane_GPa": -5.6}, "gap_eV": {"r²SCAN+rVV10": 4.53, "HSE06": 5.6}}}}, "easiest_uniform_route": {"r²SCAN+rVV10": "with the layers changing roles or by the tetragonal structure (within 2 meV)", "r²SCAN": "with the layers changing roles or by the tetragonal structure (within 2 meV)", "PBEsol": "with the layers changing roles or by the tetragonal structure (within 2 meV)", "HSE06": "with the layers changing roles or by the tetragonal structure (within 2 meV)"}, "lowest_free_path_found": {"search": "PET-MAD relaxed 14 paths, towards 3 reversed states. The one that was kept, by its r²SCAN+rVV10 top, began as the route across the cation planes, taken by single rows of oxygen. It has 8 high summits in PET-MAD, of which r²SCAN+rVV10 refined 2.", "barrier_meV_per_formula_unit": {"r²SCAN+rVV10": 24.1, "r²SCAN": 25.2, "PBEsol": 22.7, "LDA": 24.8, "HSE06": 28.8}, "PET-MAD": {"deepest_well_on_the_way_under_both_polar_states_meV_per_formula_unit": 20}, "r²SCAN+rVV10": {"barrier_eV_per_cell": 0.77, "barrier_over_the_lowest_uniform_one": 0.71, "rows_of_oxygen_at_the_top": {"under a fifth of the way": 0, "on their way": 4, "over four fifths of the way": 4}}, "top": {"r²SCAN+rVV10": {"a_b_c_A": [5.198, 5.048, 5.085], "angles_deg": [87.8, 88.5, 88.7], "volume_per_cation_site_A3": 33.31, "by_element": {"Zr": {"coordination": 6.7, "bond_A": 2.134, "bader_charge_e": 2.68}, "O": {"coordination": 3.4, "bond_A": 2.13, "bader_charge_e": -1.34}}, "mean_anion_shifts_from_fluorite_A": {"tetragonal_along_a": 0.311, "polar_along_c": 0.846, "antipolar_along_c": 0.848}, "mean_stress_in_the_plane_GPa": -5.6}, "gap_eV": {"r²SCAN+rVV10": 4.52, "HSE06": 5.64}}}, "changes": {"from": "ZrO2, as a (111) film at 0% biaxial strain", "the barrier to uniform reversal by the tetragonal structure, in meV per formula unit": {"r²SCAN+rVV10": -8.3, "r²SCAN": -10.2, "PBEsol": -9.0, "HSE06": -12.0, "methods_agree_on_the_sign": "yes"}, "the barrier to uniform reversal with the layers changing roles, in meV per formula unit": {"r²SCAN+rVV10": -8.7, "r²SCAN": -10.5, "PBEsol": -9.5, "HSE06": -12.5, "methods_agree_on_the_sign": "yes"}, "the barrier to uniform reversal across the cation planes, in meV per formula unit": {"r²SCAN+rVV10": -20.4, "r²SCAN": -19.2, "PBEsol": -18.8, "LDA": -21.7, "HSE06": -19.4, "methods_agree_on_the_sign": "yes"}, "the barrier on the lowest free path found, in meV per formula unit": {"r²SCAN+rVV10": -18.3, "r²SCAN": -15.8, "PBEsol": -19.0, "LDA": -14.6, "HSE06": -12.1, "methods_agree_on_the_sign": "yes", "note": "The two paths lead to different reversed states, by different routes, which the methods can rank differently."}, "the polarisation that reverses by the tetragonal structure, in μC/cm²": {"r²SCAN+rVV10": 4.4, "r²SCAN": 4.4, "PBEsol": 4.1, "LDA": 4.1, "methods_agree_on_the_sign": "yes"}, "the polarisation that reverses across the cation planes, in μC/cm²": {"r²SCAN+rVV10": -2.3, "r²SCAN": -2.4, "PBEsol": -2.1, "LDA": -2.0, "methods_agree_on_the_sign": "yes"}}, "r²SCAN+rVV10_structure_at_the_top_with_the_layers_changing_roles": {"cell_A": [[10.462, 0.192, 0.195], [0.132, 10.112, 0.195], [0.132, 0.192, 10.157]], "fractional_positions": {"Zr": "0.0068 0.0008 0.0090; 0.0068 0.0008 0.5090; 0.9901 0.2438 0.2571; 0.9901 0.2438 0.7571; 0.0068 0.5008 0.0090; 0.0068 0.5008 0.5090; 0.9901 0.7438 0.2571; 0.9901 0.7438 0.7571; 0.2434 0.0078 0.2619; 0.2434 0.0078 0.7619; 0.2597 0.2488 0.0136; 0.2597 0.2488 0.5136; 0.2434 0.5078 0.2619; 0.2434 0.5078 0.7619; 0.2597 0.7488 0.0136; 0.2597 0.7488 0.5136; 0.5068 0.0008 0.0090; 0.5068 0.0008 0.5090; 0.4901 0.2438 0.2571; 0.4901 0.2438 0.7571; 0.5068 0.5008 0.0090; 0.5068 0.5008 0.5090; 0.4901 0.7438 0.2571; 0.4901 0.7438 0.7571; 0.7434 0.0078 0.2619; 0.7434 0.0078 0.7619; 0.7597 0.2488 0.0136; 0.7597 0.2488 0.5136; 0.7434 0.5078 0.2619; 0.7434 0.5078 0.7619; 0.7597 0.7488 0.0136; 0.7597 0.7488 0.5136", "O": "0.1423 0.1346 0.1375; 0.1044 0.1358 0.3881; 0.1423 0.1346 0.6375; 0.1044 0.1358 0.8881; 0.0877 0.3914 0.1623; 0.1653 0.3929 0.4120; 0.0877 0.3914 0.6623; 0.1653 0.3929 0.9120; 0.1423 0.6346 0.1375; 0.1044 0.6358 0.3881; 0.1423 0.6346 0.6375; 0.1044 0.6358 0.8881; 0.0877 0.8914 0.1623; 0.1653 0.8929 0.4120; 0.0877 0.8914 0.6623; 0.1653 0.8929 0.9120; 0.3938 0.1160 0.1388; 0.3535 0.1162 0.3887; 0.3938 0.1160 0.6388; 0.3535 0.1162 0.8887; 0.3363 0.3603 0.1604; 0.4169 0.3586 0.4112; 0.3363 0.3603 0.6604; 0.4169 0.3586 0.9112; 0.3938 0.6160 0.1388; 0.3535 0.6162 0.3887; 0.3938 0.6160 0.6388; 0.3535 0.6162 0.8887; 0.3363 0.8603 0.1604; 0.4169 0.8586 0.4112; 0.3363 0.8603 0.6604; 0.4169 0.8586 0.9112; 0.6423 0.1346 0.1375; 0.6044 0.1358 0.3881; 0.6423 0.1346 0.6375; 0.6044 0.1358 0.8881; 0.5877 0.3914 0.1623; 0.6653 0.3929 0.4120; 0.5877 0.3914 0.6623; 0.6653 0.3929 0.9120; 0.6423 0.6346 0.1375; 0.6044 0.6358 0.3881; 0.6423 0.6346 0.6375; 0.6044 0.6358 0.8881; 0.5877 0.8914 0.1623; 0.6653 0.8929 0.4120; 0.5877 0.8914 0.6623; 0.6653 0.8929 0.9120; 0.8938 0.1160 0.1388; 0.8535 0.1162 0.3887; 0.8938 0.1160 0.6388; 0.8535 0.1162 0.8887; 0.8363 0.3603 0.1604; 0.9169 0.3586 0.4112; 0.8363 0.3603 0.6604; 0.9169 0.3586 0.9112; 0.8938 0.6160 0.1388; 0.8535 0.6162 0.3887; 0.8938 0.6160 0.6388; 0.8535 0.6162 0.8887; 0.8363 0.8603 0.1604; 0.9169 0.8586 0.4112; 0.8363 0.8603 0.6604; 0.9169 0.8586 0.9112"}}, "run_times": ["tighter r²SCAN+rVV10 relaxations of the phases in our DFT code, 5 runs (96 atoms): 43 to 115 s each on 8 vCPUs (AMD EPYC, Intel Xeon).", "one route's r²SCAN+rVV10 relaxations and elastic bands in our DFT code, with starts and steps from PET-MAD, 3 runs (96 atoms): 713 to 893 s each on 4 vCPUs (AMD EPYC).", "a search for paths with PET-MAD, and its r²SCAN+rVV10 saddles in our DFT code (96 atoms): 874 s on 8 vCPUs (AMD EPYC).", "a search for paths with PET-MAD, and its r²SCAN+rVV10 saddles in our DFT code (96 atoms): 941 s on 16 vCPUs (AMD EPYC).", "r²SCAN+rVV10 single points in our DFT code, with a search for lower electronic states and Bader charges (96 atoms): 503 s on 16 vCPUs (AMD EPYC).", "the phases, bands and saddle relaxed again in r²SCAN, in our DFT code, with steps from PET-MAD (96 atoms): 943 s on 8 vCPUs (AMD EPYC).", "tighter r²SCAN relaxations of the phases in our DFT code (96 atoms): 198 s on 8 vCPUs (AMD EPYC).", "r²SCAN single points in our DFT code, with a search for lower electronic states (96 atoms): 213 s on 16 vCPUs (AMD EPYC).", "the phases, bands and saddle relaxed again in PBEsol, in our DFT code, with steps from PET-MAD (96 atoms): 644 s on 8 vCPUs (AMD EPYC).", "tighter PBEsol relaxations of the phases in our DFT code (96 atoms): 142 s on 8 vCPUs (AMD EPYC).", "PBEsol single points in our DFT code, with a search for lower electronic states (96 atoms): 53 s on 16 vCPUs (AMD EPYC).", "the phases, bands and saddle relaxed again in LDA, in our DFT code, with steps from PET-MAD (96 atoms): 704 s on 8 vCPUs (AMD EPYC).", "tighter LDA relaxations of the phases in our DFT code (96 atoms): 77 s on 8 vCPUs (AMD EPYC).", "LDA single points in our DFT code, with a search for lower electronic states (96 atoms): 47 s on 16 vCPUs (AMD EPYC).", "HSE06 single points in our DFT code, with a search for lower electronic states (96 atoms): 45 s on one H200.", "r²SCAN+rVV10 single points in our DFT code, with a search for lower electronic states and Berry phases (96 atoms): 681 s on 16 vCPUs (AMD EPYC).", "r²SCAN single points in our DFT code, with a search for lower electronic states and Berry phases (96 atoms): 577 s on 16 vCPUs (AMD EPYC).", "PBEsol single points in our DFT code, with a search for lower electronic states and Berry phases (96 atoms): 220 s on 16 vCPUs (AMD EPYC).", "LDA single points in our DFT code, with a search for lower electronic states and Berry phases (96 atoms): 184 s on 16 vCPUs (AMD EPYC)."]}